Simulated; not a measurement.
{"formula": "HgSe", "space_group": "F-43m", "property": "relaxed structure and ground state", "method": {"name": "LDA", "program": "dft", "in_general": "The crystal is relaxed with density functional theory in a plane-wave PAW code, using LDA, the local density approximation, with spin. DFT starts from a learned potential's guess (PET-MAD or PET-OMat) where that lies near the starting structure, and from the starting structure too where the guess goes far. A few collinear magnetic orders are tried wherever a moment survives, and the relaxation keeps the starting symmetry unless such an order lowers it. All this is at 0 K, for perfectly ordered crystals, without zero-point energy, spin–orbit coupling, a Hubbard U or long-range dispersion forces.", "caveats": ["Its PAW files were made for PBE, and in tests two programs' LDA formation energies typically differed by 0.01 eV per atom, and by 0.02 in oxides."]}, "values": {"volume_Å3_per_atom": 27.86, "density_g_per_cm3": 8.33, "formation_energy_eV_per_atom": -0.184, "band_gap_eV": 0.0, "magnetic_order": "none"}, "structure": {"cell": {"a": 6.063}, "sites": [["Hg", "4a", 0, 0, 0], ["Se", "4c", 0.25, 0.25, 0.25]], "relaxed_in": "LDA", "starting_structure": "a measured one from the Crystallography Open Database", "before_relaxation": {"space_group": "F-43m", "cell": {"a": 6.072}, "sites": [["Hg", "4a", 0, 0, 0], ["Se", "4c", 0.25, 0.25, 0.25]]}}, "measured": ["Measured at an unlisted temperature: a = 6.084 Å (Earley, American Mineralogist 35, 337, 1950; COD 9000047). The relaxed volume is 1.0% smaller.", "The calculation began from the structure of COD 1538962 (Inorganic Materials (USSR) 25, 198, 1989)."], "notes_on_the_results": {"notes": ["Relaxed HgSe: space group F-43m, 2 atoms in the primitive cell, 27.86 Å³ per atom, 8.33 g/cm³", "Neighbours: Hg has 4 Se at 2.63 Å [HgSe₄ tetrahedron]. Se has 4 Hg at 2.63 Å.", "Formation energy: −0.184 eV per atom, from solid Hg (space group R-3m) and trigonal Se (space group P3_121).", "Magnetism: no moments. No lower state came from starting with parallel spins.", "Band gap (LDA): none, or under 0.05 eV, as the valence and conduction bands touch or nearly do. The density of states at the Fermi level, averaged over about 0.1 eV, is under 0.02 per eV per atom."]}, "run_times": {"this_calculation": ["LDA single point, 4 runs (2 atoms): from 2 s (6×6×6 k-mesh, spin-polarised) to 7 s (1,024 k-points, spin-polarised, light settings) on 4 vCPUs (Intel Xeon), summing to 14 s.", "LDA relaxation, 2 runs (2 atoms, 4 steps): 13 s (12×12×12 k-mesh) and 20 s (16×16×16 k-mesh) on 4 vCPUs (Intel Xeon).", "LDA single point with band energies, 3 runs (2 atoms, 9×9×9 k-mesh): from 2 s (bands at 2 k-points) to 7 s (bands at 413 k-points) on 4 vCPUs (Intel Xeon), summing to 13 s.", "Together these used 4.0 vCPU-minutes."]}}